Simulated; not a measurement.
{"formula": "SrAuCrTe3", "space_group": "P2_1/m", "property": "orbital make-up of the electronic states", "method": {"name": "r²SCAN+rVV10, with Löwdin's projections of the states", "program": "our DFT code", "known_error": "In our tests on 61 crystals, our DFT code and VASP agreed within 0.05 eV on a centre and 1 point on a share nine times in ten, but another choice of orbitals often changes a share by 10 to 60% of itself, and typically moves a centre by 0.1 eV, or by 0.3 for an early metal's d and 0.7 for a metal's p."}, "notes": ["Our DFT code projects the states on free atoms' orbitals, made orthogonal by Löwdin's method, and our own script averages over energy, so counts and shares are approximate.", "A shell's centre is the mean energy of the middle 80% of its filled states, over all its element's atoms, and its marks are the means around their 10% and 90% points. Its count includes its share of the bonds, so a formally empty shell has one too.", "Energies are from the Fermi level, and states are counted down to −12 eV, or −17 for Cr 3d, Te 5s and Te 5p. A shell may have gaps between its marks, so its centre is a mean and needn't be a level. Weight in a distant band can pull a mark far out, and the centre too.", "Densities of states are of both spins, and are converged to about 5%, except beside narrow peaks and in dips. Those at the Fermi level are averaged over about 0.1 eV, so beside a steep edge they take in its tail.", "The rest of the states lies in shells that aren't named, such as most elements' outer s, or in no orbital, as between the atoms. Most metals' empty p shells aren't projected on, so their neighbours' counts and shares take in part of that weight.", "The empty d shell of Sr is projected on for the shares, and not for the counts.", "The d shell of Sr is wide enough to take in part of the neighbours' states, so its weight at the Fermi level can be too high.", "These states are calculated without spin–orbit coupling, which would split Au 5d and Te 5p.", "The remaining notes are on the crystal's structure and ground state.", "r²SCAN+rVV10 can give a metal moments that are too large, or that the real one lacks, and can choose the wrong order."], "caution": "The crystal's structure or ground state is in some doubt; see the notes after the results.", "values": {"filled_shells": {"Au 5d": {"electrons_per_atom": 9.8, "centre_eV": -4.74, "lower_mark_eV": -6.0, "upper_mark_eV": -2.5}, "Cr 3d": {"electrons_per_atom": 4.8, "centre_eV": -2.8, "lower_mark_eV": -4.5, "upper_mark_eV": -1.8}, "Te 5s": {"electrons_per_atom": 1.8, "centre_eV": -11.75, "lower_mark_eV": -12.4, "upper_mark_eV": -8.9}, "Te 5p": {"electrons_per_atom": 4.7, "centre_eV": -3.22, "lower_mark_eV": -5.5, "upper_mark_eV": -1.2}}, "states_at_the_fermi_level_per_eV_per_atom": 0.051, "mean_states_per_eV_per_atom_in_ranges_from_the_fermi_level": {"−1.5 to 0 eV": 0.31, "−0.3 to 0 eV": 0.051, "0 to 0.3 eV": 0.36, "0 to 1.5 eV": 0.37}, "shares_at_the_fermi_level_percent": {"Te 5p": 46, "Cr 3d": 33, "Sr 4d": 6, "Au 5d": 5, "Te 5s": 4, "the rest": 6}, "states_at_the_fermi_level_per_eV_per_atom_of_its_element": {"Sr 4d": 0.019, "Au 5d": 0.014, "Cr 3d": 0.1, "Te 5s": 0.004, "Te 5p": 0.047}}, "structure": {"cell": {"a": 8.181, "b": 4.237, "c": 9.631, "beta": 101.91}, "sites": [["Sr", "2e", 0.1875, 0.25, 0.2715], ["Au", "2e", 0.0734, 0.25, 0.5857], ["Cr", "2e", 0.662, 0.25, 0.1511], ["Te", "2e", 0.1204, 0.25, 0.8788], ["Te", "2e", 0.5629, 0.25, 0.8607], ["Te", "2e", 0.7082, 0.25, 0.4509]], "relaxed_in": "r²SCAN+rVV10", "starting_structure": "a calculated one from the Open Quantum Materials Database"}, "ground_state": {"method": "r²SCAN+rVV10", "program": "our DFT code", "energy_above_hull_meV_per_atom": 85, "magnetic_order": "antiferromagnetic"}, "notes_on_the_results": {"notes": ["Within 1.5 eV of the Fermi level the density of states, per eV and atom and averaged over about 0.1 eV, is highest (0.75) at the lower end of that range. Within 1.5 eV of the Fermi level it is lowest (0.035) at −0.05 eV.", "The remaining notes are on the crystal's structure and ground state.", "The ground state's bands, in r²SCAN+rVV10, touch or overlap only slightly, and that functional can close a real gap."]}, "run_times": {"this_property": ["Our DFT code, r²SCAN+rVV10 single point with density of states, 2 runs (24 atoms, 108 k-points, 448-point k-mesh for the density of states, spin-polarised): 5.5 to 6.8 min each on 16 vCPUs (AMD EPYC).", "Of these, the runs added for the analysis of the shells (methods run: r²SCAN+rVV10) used 1.8 vCPU-hours.", "Of these, the runs added for the analysis of the Fermi level (methods run: r²SCAN+rVV10) used 87 vCPU-minutes.", "A calculation may also rest on runs that weren't added for it."]}}